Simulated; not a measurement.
{"formula": "Ti2PdAu", "space_group": "P4/mmm", "property": "Mössbauer parameters", "of": {"nucleus": "197Au"}, "method": {"name": "r²SCAN", "program": "dft", "known_error": "Those of linear gold(I) were 11 to 38% too small, and those of square-planar gold(III) up to 1.9 mm/s off, most of all where the measured one is near zero. These runs use the DFT code's usual PAW data, as the ground state did."}, "notes": ["The hyperfine field rests on the calculated magnetic order, leaves out its orbital and dipolar parts, which can be as large, and isn't given as a value. It has hardly been tested at this nucleus, and may be several times off.", "Spin–orbit coupling is left out, which can move the gradients at and beside Au. In our tests it moved some heavy elements' by next to nothing, and Bi's in Bi₂Se₃ by over half.", "The gradients are those of the magnetic state, whose order, uneven filling of the orbitals or slight distortion can give a site a gradient or an asymmetry that the structure's symmetry forbids.", "The line was fitted to shifts from −1.47 to +2.45 mm/s, so one outside that range may be further off.", "The remaining notes are on the crystal's structure and ground state.", "r²SCAN can give a metal moments that are too large, or that the real one lacks, and can choose the wrong order."], "structure": {"cell": {"a": 4.009, "c": 3.998}, "sites": [["Ti", "2e", 0, 0.5, 0.5], ["Pd", "1a", 0, 0, 0], ["Au", "1c", 0.5, 0.5, 0]], "relaxed_in": "r²SCAN", "starting_structure": "a calculated one from the Alexandria database"}, "values": {"sites": {"Au": {"isomer_shift_mm_per_s": null, "quadrupole_splitting_mm_per_s": -1.67, "Vzz_1e21_V_per_m2": -15.8, "asymmetry": 0, "Vzz_axis": "along c", "contact_hyperfine_field_T": null}}}, "ground_state": {"method": "r²SCAN", "program": "dft", "energy_above_hull_meV_per_atom": 45, "magnetic_order": "antiferromagnetic"}, "notes_on_the_results": {"notes": ["The parameters are for atoms at rest. Velocities are for the γ ray of 77.3 keV. The splitting has the sign of eQVzz, for the ground level's tabulated quadrupole moment Q of +547 mb (Stone, IAEA, INDC(NDS)-0833, 2021).", "At Au the isomer shift comes out as +4.76 mm/s.", "At Au the calculation gives a contact hyperfine field of zero.", "By Löwdin's projections in the DFT code, Au's d orbitals hold 9.54 electrons, and dxy + dx²−y² − (dxz + dyz)/2 − dz² is +0.03, with z along the axis of Vzz. These counts move charge from anions to cations, so they compare only between sites with like neighbours, and to about 0.03 electron. A positive imbalance makes Vzz more positive, but uneven p orbitals, which aren't counted, often outweigh it.", "The isomer shift is against a source in Pt, from the density at the nucleus by a straight line that is fitted to the measured shifts of 12 sites. It misses those by nearly a fifth of their range, so the shift isn't given as a value."]}, "run_times": {"this_property": ["r²SCAN single point with electric field gradients (8 atoms, 3,072 k-points, spin-polarised): 2.0 min on 16 vCPUs (Intel Xeon).", "r²SCAN single point with electric field gradients on a coarser k-mesh as a check (8 atoms, 1,440 k-points, spin-polarised): 77 s on 4 vCPUs (Intel Xeon).", "r²SCAN single point (8 atoms, 1,728 k-points, spin-polarised): 24 s on 16 vCPUs (AMD EPYC).", "Together these used 44 vCPU-minutes."]}}